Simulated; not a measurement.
{"formula": "Ni2NbSn", "space_group": "Fm-3m", "property": "relaxed structure and ground state", "method": {"name": "vdW-DF-cx", "program": "VASP 6.6.1", "in_general": "The crystal is relaxed with density functional theory in VASP, a plane-wave PAW code, using vdW-DF-cx, a nonlocal van der Waals functional, with spin. DFT starts from a learned potential's guess (PET-MAD or PET-OMat) where that lies near the starting structure, and from the starting structure too where the guess goes far. A few collinear magnetic orders are tried wherever a moment survives, and the relaxation keeps the starting symmetry unless such an order lowers it. All this is at 0 K, for perfectly ordered crystals, without zero-point energy, spin–orbit coupling or a Hubbard U. VASP gives the energies, forces and stresses, and our own optimiser moves the atoms and the cell, with the stress corrected for the finite cutoff."}, "values": {"volume_Å3_per_atom": 14.4, "density_g_per_cm3": 9.48, "formation_energy_eV_per_atom": -0.236, "band_gap_eV": 0.0, "magnetic_order": "none"}, "structure": {"cell": {"a": 6.13}, "sites": [["Ni", "8c", 0.25, 0.25, 0.25], ["Nb", "4a", 0, 0, 0], ["Sn", "4b", 0.5, 0.5, 0.5]], "relaxed_in": "vdW-DF-cx", "starting_structure": "a measured one from the Crystallography Open Database", "before_relaxation": {"space_group": "Fm-3m", "cell": {"a": 6.179}, "sites": [["Ni", "8c", 0.25, 0.25, 0.25], ["Nb", "4a", 0, 0, 0], ["Sn", "4b", 0.5, 0.5, 0.5]]}}, "measured": ["Measured at an unlisted temperature: a = 6.179 Å (Wernick et al., Materials Letters 2, 90, 1983; COD 1539316). The relaxed volume is 2.4% smaller."], "notes_on_the_results": {"notes": ["Relaxed Ni₂NbSn: space group Fm-3m, 4 atoms in the primitive cell, 14.40 Å³ per atom, 9.48 g/cm³", "Neighbours: Ni has 4 Sn at 2.65 Å, 4 Nb at 2.65 Å and 6 Ni at 3.07 Å. Nb has 8 Ni at 2.65 Å and 6 Sn at 3.07 Å. Sn has 8 Ni at 2.65 Å and 6 Nb at 3.07 Å.", "Formation energy: −0.236 eV per atom, from ferromagnetic fcc Ni (space group Fm-3m), bcc Nb (space group Im-3m) and white Sn (space group I4_1/amd; vdW-DF-cx puts this form 56 meV per atom lower than grey Sn).", "Magnetism: no moments. No lower state came from starting with parallel or opposed spins.", "Band gap (vdW-DF-cx): none, so it is a metal. The density of states at the Fermi level, averaged over about 0.1 eV, is 0.59 per eV per atom."]}, "run_times": {"this_calculation": ["VASP, vdW-DF-cx single point, 8 runs (light settings): from 37 s (4 atoms, 432 k-points) to 2.6 min (8 atoms, 256 k-points, spin-polarised) on 16 vCPUs, summing to 9.8 min.", "The learned potential PET-OMat, finite-difference Hessian to precondition DFT's relaxation, 2 runs (4 atoms): 10 to 11 s each on 4 vCPUs (Intel Xeon).", "VASP, vdW-DF-cx relaxation, 2 runs (4 atoms, 3 steps): 1.9 min (7×7×7 k-mesh) and 2.9 min (12×12×12 k-mesh) on 16 vCPUs.", "VASP, vdW-DF-cx single point with band energies (4 atoms, 9×9×9 k-mesh, bands at 72 k-points): 65 s on 16 vCPUs (AMD EPYC).", "Together these used 4.2 vCPU-hours."]}}